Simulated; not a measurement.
{"material": "amorphous P₂Si₂O₉ on Ge", "family": "amorphous insulators on silicon, germanium and other cubic channels", "design": {"channel": "Ge", "host": "Si", "guest": "P", "share": 0.5, "nitrogen": 0}, "what": "one cell of amorphous P₂Si₂O₉", "formula": "O81P18Si18", "method": "Quenched from the melt with the learned potential PET-MAD, which also gave the vibrations, and relaxed with its cell in r²SCAN (our DFT code). The gap with vibrations is from one snapshot, so its difference from the gap at rest is noisy. A gap is at Γ. It passes over one filled level for every 20 anions, and up to as many empty ones that are spread over fewer than ten atoms. The optical permittivity is from r²SCAN in VASP.", "check_against_measurements": {"summary": "This method failed its check, against internal photoemission from one group on 12 channels and photoemission from seven groups on silicon. Between channels, a change in the insulator's conduction edge over the channel's valence edge was 0.68 eV off (root mean square), where 0.5 was allowed and predicting no change gives 0.70. A change of insulator was 0.69 eV off for electrons, against 0.64, and 0.87 for holes, against 0.92. Without silica, both were about twice as far off as predicting no change. Against internal photoemission, the conduction edges of insulators other than silica lay 0.5 eV too low on silicon, on average, and 0.5 eV too high on germanium. Barriers for holes were 0.7 eV too high on average, and Al₂O₃'s and HfO₂'s on silicon 0.9 to 2.3 eV too high. Nine of the alloy channels weren't compared, SiGe among them. The channel's gap, which the barrier for electrons subtracts, is unchecked, as are the density, the permittivity and the bonds.", "properties": {}}, "caveats": ["By our own rule, a cell is partly crystallised if its cations' strongest Bragg peak is over half a perfect crystal's. Glassy ones have 0.15 to 0.4 of it, and some lie between.", "The hybrid's gaps of these glasses can miss those of real films by about 2 eV either way. Silica's is 9.9 eV against a measured 8.9 (Afanas'ev and Stesmans, 2000)."], "quench_ps": 13.8, "partly_crystallised": false, "density_g_cm3": 2.232, "optical_permittivity_zz": 2.132, "gap_ev": {"r2scan": 5.728, "hse06": 6.846, "dielectric_dependent_pbe0": 9.924, "dielectric_dependent_pbe0_with_vibrations": 9.158}, "cations": {"P": {"anions_around": 4.0, "median_bond_angstrom": 1.567}, "Si": {"anions_around": 4.111, "median_bond_angstrom": 1.627}}, "largest_force_left_ev_angstrom": 0.025, "structure_from_learned_potential": {"lattice_angstrom": [[12.013, 0.0, 0.0], [0.0, 12.013, 0.0], [0.0, 0.0, 12.013]], "sites_fractional": [["O", 0.0454, 0.9708, 0.0267], ["O", 0.6318, 0.0569, 0.4704], ["O", 0.6996, 0.0777, 0.1292], ["O", 0.2873, 0.6156, 0.7042], ["O", 0.419, 0.2801, 0.377], ["O", 0.6992, 0.2453, 0.3999], ["O", 0.9722, 0.3648, 0.125], ["Si", 0.7945, 0.5537, 0.4272], ["O", 0.5492, 0.5564, 0.2072], ["O", 0.9835, 0.6164, 0.1785], ["O", 0.535, 0.2444, 0.7307], ["O", 0.5147, 0.1253, 0.2388], ["O", 0.2042, 0.2274, 0.8166], ["O", 0.5125, 0.9777, 0.0695], ["Si", 0.1652, 0.35, 0.7902], ["O", 0.0767, 0.8356, 0.8542], ["Si", 0.3455, 0.5317, 0.7978], ["Si", 0.0014, 0.8636, 0.9607], ["O", 0.2432, 0.6967, 0.5212], ["O", 0.2982, 0.8077, 0.8911], ["O", 0.4095, 0.0773, 0.4208], ["Si", 0.415, 0.3204, 0.5049], ["O", 0.2939, 0.1384, 0.2463], ["P", 0.5597, 0.5915, 0.3364], ["Si", 0.8068, 0.1183, 0.1985], ["O", 0.9482, 0.3504, 0.4705], ["P", 0.7678, 0.7871, 0.5364], ["O", 0.0354, 0.6943, 0.5684], ["O", 0.8437, 0.2457, 0.8314], ["P", 0.0281, 0.0963, 0.0587], ["P", 0.0306, 0.2745, 0.4261], ["P", 0.0657, 0.3517, 0.1997], ["O", 0.0321, 0.3557, 0.8138], ["O", 0.9858, 0.0126, 0.629], ["O", 0.8181, 0.892, 0.5036], ["O", 0.1136, 0.6508, 0.3682], ["P", 0.934, 0.7308, 0.14], ["O", 0.8238, 0.7048, 0.0708], ["O", 0.5919, 0.6479, 0.7252], ["O", 0.9204, 0.5619, 0.3795], ["Si", 0.4424, 0.1553, 0.6893], ["O", 0.4667, 0.7803, 0.0071], ["P", 0.1225, 0.6513, 0.4978], ["O", 0.0383, 0.258, 0.2983], ["O", 0.5157, 0.4076, 0.0711], ["P", 0.925, 0.3001, 0.7614], ["O", 0.5439, 0.1997, 0.0363], ["O", 0.9188, 0.0912, 0.1331], ["O", 0.732, 0.719, 0.8663], ["Si", 0.2667, 0.1202, 0.8691], ["Si", 0.0228, 0.5721, 0.299], ["P", 0.609, 0.454, 0.1478], ["P", 0.7061, 0.6824, 0.7449], ["O", 0.4133, 0.3179, 0.917], ["O", 0.2749, 0.1337, 0.003], ["O", 0.8159, 0.6753, 0.5015], ["O", 0.1332, 0.5154, 0.5188], ["Si", 0.7444, 0.1166, 0.4357], ["O", 0.7862, 0.4266, 0.3365], ["O", 0.2199, 0.8156, 0.6929], ["P", 0.9513, 0.1188, 0.5853], ["Si", 0.7702, 0.4704, 0.6659], ["O", 0.4842, 0.0446, 0.6228], ["O", 0.9187, 0.8125, 0.2284], ["O", 0.6606, 0.8442, 0.0266], ["O", 0.6482, 0.8765, 0.3025], ["Si", 0.201, 0.8699, 0.8173], ["P", 0.5821, 0.8215, 0.3877], ["O", 0.4425, 0.4571, 0.7444], ["O", 0.3691, 0.2744, 0.121], ["O", 0.7507, 0.7822, 0.6696], ["O", 0.7145, 0.4795, 0.096], ["O", 0.8081, 0.0735, 0.3259], ["O", 0.1707, 0.3641, 0.6521], ["O", 0.6871, 0.6036, 0.3532], ["P", 0.3024, 0.729, 0.6391], ["O", 0.7961, 0.5894, 0.7258], ["Si", 0.4067, 0.1585, 0.3146], ["O", 0.6411, 0.7738, 0.4949], ["O", 0.239, 0.4534, 0.8344], ["O", 0.6633, 0.4165, 0.7238], ["O", 0.9775, 0.2204, 0.6654], ["O", 0.1225, 0.1173, 0.1431], ["O", 0.543, 0.9224, 0.8653], ["O", 0.3177, 0.4212, 0.5125], ["O", 0.3879, 0.6172, 0.896], ["Si", 0.5044, 0.0179, 0.4933], ["O", 0.7558, 0.4807, 0.5342], ["O", 0.0242, 0.1691, 0.962], ["P", 0.545, 0.8857, 0.9804], ["O", 0.179, 0.3145, 0.1539], ["Si", 0.54, 0.3749, 0.6958], ["O", 0.0196, 0.7588, 0.045], ["O", 0.8819, 0.3991, 0.6894], ["O", 0.3807, 0.113, 0.799], ["O", 0.0266, 0.1538, 0.4761], ["O", 0.2091, 0.0017, 0.8342], ["O", 0.1564, 0.3152, 0.4535], ["Si", 0.7713, 0.7861, 0.9747], ["P", 0.7285, 0.324, 0.3023], ["Si", 0.5667, 0.0933, 0.1196], ["P", 0.1952, 0.4066, 0.537], ["O", 0.0926, 0.4572, 0.2747], ["P", 0.3522, 0.7202, 0.9714], ["O", 0.4145, 0.7682, 0.6207], ["O", 0.3699, 0.227, 0.5946], ["O", 0.8293, 0.1359, 0.5412], ["O", 0.4897, 0.8911, 0.4456], ["O", 0.7925, 0.2555, 0.215], ["O", 0.5155, 0.7158, 0.3395], ["O", 0.8685, 0.8721, 0.9384], ["P", 0.4539, 0.2958, 0.0289], ["O", 0.5248, 0.3714, 0.5604], ["O", 0.4955, 0.5175, 0.4066], ["Si", 0.2456, 0.1904, 0.1281], ["O", 0.2867, 0.6881, 0.0677], ["O", 0.6145, 0.3579, 0.244]]}, "structure_after_r2scan": {"lattice_angstrom": [[12.129, -0.025, -0.022], [-0.025, 12.236, -0.493], [-0.022, -0.493, 11.847]], "sites_fractional": [["O", 0.0491, 0.9601, 0.0436], ["O", 0.6345, 0.061, 0.4463], ["O", 0.6983, 0.0895, 0.1042], ["O", 0.2915, 0.6099, 0.7045], ["O", 0.4196, 0.276, 0.3775], ["O", 0.6985, 0.2492, 0.3896], ["O", 0.9833, 0.3455, 0.0982], ["Si", 0.787, 0.5503, 0.4391], ["O", 0.5397, 0.5487, 0.2185], ["O", 0.9778, 0.624, 0.1841], ["O", 0.5316, 0.2535, 0.7341], ["O", 0.5187, 0.1348, 0.2248], ["O", 0.2021, 0.2276, 0.8067], ["O", 0.512, 0.9863, 0.0499], ["Si", 0.1657, 0.3483, 0.7851], ["O", 0.0873, 0.8305, 0.8601], ["Si", 0.3436, 0.5341, 0.8013], ["Si", 0.0076, 0.8532, 0.9669], ["O", 0.2445, 0.6835, 0.5234], ["O", 0.3059, 0.8192, 0.9007], ["O", 0.4173, 0.071, 0.3992], ["Si", 0.4139, 0.3215, 0.5079], ["O", 0.2976, 0.1398, 0.2332], ["P", 0.5467, 0.582, 0.353], ["Si", 0.8065, 0.1269, 0.1765], ["O", 0.9525, 0.3606, 0.4729], ["P", 0.758, 0.7826, 0.5635], ["O", 0.0406, 0.6889, 0.5864], ["O", 0.8494, 0.2521, 0.8364], ["P", 0.0321, 0.0875, 0.0453], ["P", 0.0269, 0.2815, 0.4168], ["P", 0.0616, 0.3488, 0.1907], ["O", 0.0354, 0.3561, 0.8164], ["O", 0.9895, 0.0204, 0.5967], ["O", 0.8102, 0.8834, 0.5362], ["O", 0.1057, 0.6432, 0.3777], ["P", 0.9419, 0.7396, 0.1497], ["O", 0.8248, 0.721, 0.0896], ["O", 0.593, 0.6365, 0.7324], ["O", 0.9066, 0.5718, 0.382], ["Si", 0.4415, 0.1643, 0.684], ["O", 0.4775, 0.7848, 0.0059], ["P", 0.1219, 0.6434, 0.5077], ["O", 0.0238, 0.2639, 0.2859], ["O", 0.5208, 0.4053, 0.0646], ["P", 0.926, 0.3028, 0.7636], ["O", 0.5355, 0.2016, 0.0204], ["O", 0.918, 0.1006, 0.1109], ["O", 0.7239, 0.7086, 0.8889], ["Si", 0.2634, 0.1238, 0.8579], ["Si", 0.0088, 0.5748, 0.3021], ["P", 0.6071, 0.454, 0.1516], ["P", 0.7036, 0.6757, 0.7612], ["O", 0.4, 0.3184, 0.916], ["O", 0.2749, 0.1441, 0.9939], ["O", 0.803, 0.6701, 0.5234], ["O", 0.133, 0.5107, 0.5224], ["Si", 0.7433, 0.1235, 0.4163], ["O", 0.7864, 0.4264, 0.3393], ["O", 0.2311, 0.8068, 0.698], ["P", 0.9505, 0.1248, 0.5665], ["Si", 0.7721, 0.4679, 0.6749], ["O", 0.4933, 0.0606, 0.6089], ["O", 0.9448, 0.8276, 0.2396], ["O", 0.6673, 0.8588, 0.0357], ["O", 0.661, 0.8379, 0.3199], ["Si", 0.2085, 0.8693, 0.8228], ["P", 0.5841, 0.8072, 0.4056], ["O", 0.4457, 0.461, 0.7562], ["O", 0.3713, 0.2824, 0.1232], ["O", 0.7447, 0.7778, 0.6982], ["O", 0.7126, 0.485, 0.1075], ["O", 0.805, 0.0804, 0.3011], ["O", 0.1626, 0.3573, 0.6448], ["O", 0.6719, 0.5894, 0.3756], ["P", 0.3095, 0.7174, 0.6407], ["O", 0.7972, 0.5886, 0.7382], ["Si", 0.4101, 0.1573, 0.3041], ["O", 0.6316, 0.7728, 0.5216], ["O", 0.2393, 0.4541, 0.8294], ["O", 0.666, 0.4161, 0.7308], ["O", 0.9723, 0.223, 0.6586], ["O", 0.1206, 0.1313, 0.1302], ["O", 0.5623, 0.8974, 0.8537], ["O", 0.3151, 0.4176, 0.5198], ["O", 0.3782, 0.6247, 0.9047], ["Si", 0.5107, 0.0235, 0.4776], ["O", 0.7593, 0.4741, 0.5417], ["O", 0.0325, 0.1282, 0.9332], ["P", 0.5552, 0.8835, 0.9738], ["O", 0.1833, 0.3199, 0.1654], ["Si", 0.5415, 0.3796, 0.7024], ["O", 0.0211, 0.7508, 0.0458], ["O", 0.8819, 0.3994, 0.6993], ["O", 0.3765, 0.1159, 0.7857], ["O", 0.0212, 0.1636, 0.4582], ["O", 0.2139, 0.9998, 0.8284], ["O", 0.1551, 0.3166, 0.4385], ["Si", 0.7749, 0.7897, 0.989], ["P", 0.727, 0.3264, 0.297], ["Si", 0.566, 0.103, 0.1003], ["P", 0.1925, 0.4035, 0.535], ["O", 0.0706, 0.4586, 0.2688], ["P", 0.3562, 0.7354, 0.98], ["O", 0.421, 0.7512, 0.6201], ["O", 0.3688, 0.2312, 0.5923], ["O", 0.8285, 0.1394, 0.5237], ["O", 0.4962, 0.8925, 0.4477], ["O", 0.7934, 0.2612, 0.2044], ["O", 0.5072, 0.7049, 0.3631], ["O", 0.8755, 0.8609, 0.942], ["P", 0.4485, 0.2982, 0.0246], ["O", 0.5243, 0.3721, 0.5649], ["O", 0.4778, 0.5106, 0.4144], ["Si", 0.247, 0.1987, 0.1238], ["O", 0.2952, 0.7201, 0.0823], ["O", 0.6143, 0.3586, 0.2407]]}, "run_times": ["r²SCAN and HSE06 on the channel's crystal in our DFT code (8 atoms): 44 s on 16 vCPUs (Intel Xeon).", "melt, quench and vibrations of the glass with PET-MAD, 6 runs (117 atoms): 1,514 to 3,008 s each on 4 vCPUs (AMD EPYC, Intel Xeon).", "r²SCAN relaxation of the glass in our DFT code, 6 runs (117 atoms): 183 to 1,057 s each on 16 vCPUs (AMD EPYC).", "levels of the glass in our DFT code, once with HSE06 and twice with dielectric-dependent PBE0, 6 runs (117 atoms): 254 to 480 s each on 16 vCPUs (AMD EPYC).", "melt and quench of the insulator on the channel with PET-MAD, 10 runs (247 atoms): 1,294 to 3,708 s each on 16 vCPUs (AMD EPYC).", "r²SCAN relaxation of the stack in our DFT code, 10 runs (247 atoms): 324 to 929 s each on 16 vCPUs (AMD EPYC, Intel Xeon)."]}